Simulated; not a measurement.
{"formula": "ScRh", "space_group": "Pm-3m", "property": "relaxed structure and ground state", "method": {"name": "vdW-DF-cx", "program": "VASP 6.6.1", "in_general": "The crystal is relaxed with density functional theory in VASP, a plane-wave PAW code, using vdW-DF-cx, a nonlocal van der Waals functional, with spin. DFT starts from a learned potential's guess (PET-MAD or PET-OMat) where that lies near the starting structure, and from the starting structure too where the guess goes far. A few collinear magnetic orders are tried wherever a moment survives, and the relaxation keeps the starting symmetry unless such an order lowers it. All this is at 0 K, for perfectly ordered crystals, without zero-point energy, spin–orbit coupling or a Hubbard U. VASP gives the energies, forces and stresses, and our own optimiser moves the atoms and the cell, with the stress corrected for the finite cutoff."}, "structure": {"cell": {"a": 3.189}, "sites": [["Sc", "1a", 0, 0, 0], ["Rh", "1b", 0.5, 0.5, 0.5]], "relaxed_in": "vdW-DF-cx", "starting_structure": "a measured one from the Crystallography Open Database", "before_relaxation": {"space_group": "Pm-3m", "cell": {"a": 3.204}, "sites": [["Sc", "1a", 0, 0, 0], ["Rh", "1b", 0.5, 0.5, 0.5]]}}, "values": {"volume_Å3_per_atom": 16.22, "density_g_per_cm3": 7.57, "formation_energy_eV_per_atom": -1.022, "band_gap_eV": 0.0, "magnetic_order": "none"}, "measured": ["Measured at an unlisted temperature: a = 3.204 Å (Dwight et al., Acta Crystallographica 18, 835, 1965; COD 2310892). The relaxed volume is 1.4% smaller."], "notes_on_the_results": {"notes": ["Relaxed ScRh: space group Pm-3m, 2 atoms in the primitive cell, 16.22 Å³ per atom, 7.57 g/cm³", "Neighbours: Sc has 8 Rh at 2.76 Å and 6 Sc at 3.19 Å. Rh has 8 Sc at 2.76 Å and 6 Rh at 3.19 Å.", "Formation energy: −1.022 eV per atom, from hcp Sc (space group P6_3/mmc) and fcc Rh (space group Fm-3m).", "Magnetism: no moments. No lower state came from starting with parallel spins.", "Band gap (vdW-DF-cx): none, so it is a metal. The density of states at the Fermi level, averaged over about 0.1 eV, is 0.31 per eV per atom."]}, "run_times": {"this_calculation": ["VASP, vdW-DF-cx single point, 3 runs (2 atoms, light settings): from 13 s (1,372 k-points) to 25 s (1,372 k-points, spin-polarised) on 16 vCPUs (Intel Xeon), summing to 63 s.", "The learned potential PET-OMat, finite-difference Hessian to precondition DFT's relaxation, 2 runs (2 atoms): 9 s each on 4 vCPUs (AMD EPYC).", "VASP, vdW-DF-cx relaxation, 2 runs (2 atoms, 3 steps): 31 s (1,372 k-points) and 74 s (3,456 k-points) on 16 vCPUs.", "VASP, vdW-DF-cx single point with band energies (2 atoms, 1,372 k-points, bands at 140 k-points): 24 s on 16 vCPUs (AMD EPYC).", "Together these used 52 vCPU-minutes."]}}